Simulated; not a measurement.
{"formula": "K2NiFe(CN)6", "space_group": "Fm-3m", "property": "relaxed structure and formation energy", "method": {"name": "r²SCAN", "program": "dft", "known_error": "On compounds other than oxides and halides in our tests, it missed measured formation enthalpies by 0.06 eV per atom and volumes by 1.6% on average. Its competing phases and elements may have used one too. Put on one zero, their energies agreed within 0.13 meV per atom in nine of ten, but about one magnetic run in fifty ended in another state."}, "notes": ["A learned potential took the relaxation's first steps, and DFT finished it. No distortion of lower symmetry was looked for, except any that an order of spins or orbitals brings, so the crystal may be unstable against one.", "The hull is built from a list of measured and predicted phases of these elements, in the same method. Most of those were relaxed by a learned potential and then loosely by DFT, which in a few left the potential's cell as it was.", "In our tests the cohesive energies of 22 transition metals missed by 0.4 eV per atom on average, and a compound carries its elements' errors in proportion.", "Our list of phases has no other structure of this formula, so none was compared.", "r²SCAN can choose the wrong magnetic order, or give one to a crystal that really has none."], "caution": "Some of these results are doubtful; see the notes after them.", "values": {"formation_energy_eV_per_atom": -0.128, "energy_above_hull_meV_per_atom": 87, "cohesive_energy_eV_per_atom": 5.47, "band_gap_eV": 3.16, "gap_is_direct": true, "least_direct_gap_eV": 3.16, "density_g_per_cm3": 2.21, "volume_Å3_per_atom": 16.38, "magnetic_order": "ferromagnetic", "kind_of_order_is_decided_in_this_method": false, "net_moment_μB_per_formula_unit": 2.0, "dimensions_of_bonding": 3, "is_polar": false, "nearest_neighbours_Å": {"C–N": 1.17, "Fe–C": 1.87, "Ni–N": 2.04, "K–N": 3.63}, "neighbours": {"K": "12 N at 3.63 Å and 12 C at 3.65 Å", "Ni": "6 N at 2.04 Å [NiN₆ octahedron]", "Fe": "6 C at 1.87 Å [FeC₆ octahedron]", "C": "1 N at 1.17 Å, 1 Fe at 1.87 Å (N–C–Fe 180°) and 4 K at 3.65 Å", "N": "1 C at 1.17 Å, 1 Ni at 2.04 Å (C–N–Ni 180°) and 4 K at 3.63 Å"}, "lowest_mixture_of_other_formulas": [{"formula": "KC2N3", "space_group": "P2_1/c", "share_of_atoms": 0.625, "formation_energy_eV_per_atom": -0.256, "structure_is_from": "the Materials Project"}, {"formula": "C", "share_of_atoms": 0.156}, {"formula": "FeN", "space_group": "F-43m", "share_of_atoms": 0.083, "formation_energy_eV_per_atom": -0.15, "structure_is_from": "the Materials Project"}, {"formula": "FeNi3", "space_group": "Pm-3m", "share_of_atoms": 0.083, "formation_energy_eV_per_atom": -0.13, "structure_is_from": "the Materials Project"}, {"formula": "K2CN2", "space_group": "C2/m", "share_of_atoms": 0.052, "formation_energy_eV_per_atom": -0.598, "structure_is_from": "the Materials Project"}], "energy_above_that_mixture_meV_per_atom": 87}, "measured": ["Measured: volume 15.44 Å³/atom (diffraction)."], "structure": {"cell": {"a": 10.159}, "sites": [["K", "8c", 0.25, 0.25, 0.25], ["Ni", "4a", 0, 0, 0], ["Fe", "4b", 0.5, 0.5, 0.5], ["C", "24e", 0.3156, 0, 0], ["N", "24e", 0.2007, 0, 0]], "relaxed_in": "r²SCAN", "before_relaxation": {"source": "a calculated one from the Materials Project", "space_group": "Fm-3m", "cell": {"a": 10.201}, "sites": [["K", "8c", 0.25, 0.25, 0.25], ["Ni", "4a", 0, 0, 0], ["Fe", "4b", 0.5, 0.5, 0.5], ["C", "24e", 0.3159, 0, 0], ["N", "24e", 0.2003, 0, 0]]}}, "notes_on_the_results": {"notes": ["Another state ties with parallel spins, which are shown by convention.", "The formation energy is relative to bcc K, ferromagnetic fcc Ni, ferromagnetic bcc Fe, graphite and N₂ molecules.", "The relaxed crystal is itself among the listed phases, one from the Materials Project, and the Materials Project or the COD lists a sample in its space group.", "The magnetic order is undecided, since the lowest states are too close to rank with confidence. The spins lie 7.2 Å or more apart and hardly couple, so they would be paramagnetic at all but the lowest temperatures.", "The gap depends on the order: in r²SCAN and on the same k-points, another state, with opposed spins and no net moment, has a gap that is 0.09 eV wider.", "The band gap is direct, at Γ. Both edges of the gap belong to the minority spin. The conduction bands are as low at X, to within 0.01 eV.", "Without a U, the gap in r²SCAN of a compound with moments on an open d shell can be several times too narrow."]}, "run_times": {"relaxation_and_ground_state": ["r²SCAN single point, 4 runs: from 7 s (16 atoms, 4×4×4 k-mesh, light settings) to 27 s (32 atoms, 32 k-points, spin-polarised, light settings) on 4 vCPUs (AMD EPYC), summing to 61 s.", "r²SCAN single point (32 atoms, 32 k-points, spin-polarised, light settings): 8 s on 16 vCPUs (AMD EPYC).", "r²SCAN relaxation, 3 runs (spin-polarised): from 8 s (16 atoms, 6×6×6 k-mesh, 2 steps) to 16 s (32 atoms, 108 k-points, 2 steps) on 16 vCPUs (AMD EPYC), summing to 35 s.", "r²SCAN single point with band energies (16 atoms, 6×6×6 k-mesh, bands at 20 k-points, spin-polarised): 11 s on 16 vCPUs (AMD EPYC).", "r²SCAN single point with band energies (16 atoms, 6×6×6 k-mesh, bands at 5 k-points, spin-polarised): 19 s on 4 vCPUs (AMD EPYC).", "Together these used 20 vCPU-minutes."]}}